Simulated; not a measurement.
{"formula": "TmPS", "space_group": "Pnma", "property": "effective masses", "method": {"name": "r²SCAN without spin–orbit coupling or phonons, as the bare bands' conductivity masses, averaged over each edge's carriers at 300 K", "program": "Our DFT code and BoltzTraP2 26.3.1"}, "notes": ["A carrier's mass is the harmonic mean over directions.", "The distance to the next band is the least at one k-point, among the states within 0.1 eV of the edge.", "Real 4f levels, which are left out, can lie within the gap, and then take the place of a band edge.", "Spin–orbit coupling splits a degenerate valence top, and can make the holes' density-of-states mass lighter.", "Coordinates of k are in the reciprocal axes of the conventional cell.", "The remaining notes are on the crystal's structure and ground state.", "Tm is calculated as trivalent, with its 4f electrons held in the core, so their moment and levels are left out. Its PAW file is pslibrary's, regenerated with an added f projector that was set by agreement with VASP.", "Tm's empty 4f level may really lie below the conduction band, and narrow the gap."], "caution": "Some of these results are doubtful; see the notes after them.", "values": {"electron_mass_mₑ": 0.26, "electron_masses_by_direction_mₑ": {"along a": 0.11, "along b": 0.4, "along c": 20}, "electron_density_of_states_mass_mₑ": 0.84, "effective_density_of_conduction_states_at_300_K_per_cm3": 1.9e+19, "conduction_bottom_at": "zone-boundary point k = (0.5, 0, 0)", "distance_to_the_next_conduction_band_eV": 0.0, "hole_mass_mₑ": 0.32, "hole_masses_by_direction_mₑ": {"along a": 0.17, "along b": 0.31, "along c": 20}, "hole_density_of_states_mass_mₑ": 0.94, "effective_density_of_valence_states_at_300_K_per_cm3": 2.3e+19, "valence_top_at": "zone-boundary point k = (0.5, 0, 0.5)", "distance_to_the_next_valence_band_eV": 0.0}, "structure": {"cell": {"a": 5.278, "b": 5.251, "c": 16.497}, "sites": [["Tm", "4c", 0.0119, 0.25, 0.1462], ["Tm", "4c", 0.4856, 0.25, 0.8617], ["P", "8d", 0.2095, 0.5355, 0.9974], ["S", "4c", 0.0086, 0.25, 0.3154], ["S", "4c", 0.487, 0.25, 0.6889]], "relaxed_in": "r²SCAN", "starting_structure": "a calculated one from the Materials Project"}, "ground_state": {"method": "r²SCAN", "program": "our DFT code", "energy_above_hull_meV_per_atom": 0, "magnetic_order_without_4f_moments": "none"}, "notes_on_the_results": {"notes": ["Two bands meet at the conduction bottom.", "Two bands meet at the valence top.", "The gap of these bands, 0.22 eV, is well under HSE06's, 0.56, so a light band's mass is probably too light.", "The remaining notes are on the crystal's structure and ground state.", "In r²SCAN, a gap as narrow as this crystal's is often half the real one, or less."], "on_the_method": {"known_error": "These bands' gap is far from HSE06's, which our tests don't cover, and a light band's mass can then be off by a factor of two or more."}}, "run_times": {"this_property": ["Our DFT code, r²SCAN single point with band energies, 6 runs (24 atoms, 50 k-points): from 14 s (bands at 33 k-points) to 64 s (bands at 320 k-points) on 16 vCPUs (AMD EPYC), summing to 4.2 min.", "BoltzTraP2, band interpolation and Boltzmann transport (24 atoms, 6 bands, 688 irreducible k-points): 11 s on 4 vCPUs (Intel Xeon).", "Together these used 68 vCPU-minutes."]}}